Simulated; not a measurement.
{"formula": "WCo2Ni", "space_group": "I4/mmm", "property": "relaxed structure and formation energy", "method": {"name": "r²SCAN", "program": "dft", "known_error": "On magnetic metals in our tests, it missed measured formation enthalpies by 0.08 eV per atom and volumes by 2% on average. Its competing phases and elements may have used any of our builds. Put on one zero, their energies agreed within 0.13 meV per atom in nine of ten, but about one magnetic run in fifty ended in another state."}, "notes": ["A learned potential took the relaxation's first steps, and DFT finished it. No distortion of lower symmetry was looked for, except any that an order of spins or orbitals brings, so the crystal may be unstable against one.", "The values with spin–orbit coupling rest on a further run, with no atom moved and the spins started along c. All the others leave it out.", "The hull is built from a list of measured and predicted phases of these elements, in the same method. Most of those were relaxed by a learned potential and then loosely by DFT, which in a few left the potential's cell as it was.", "In our tests the cohesive energies of 22 transition metals missed by 0.4 eV per atom on average, and a compound carries its elements' errors in proportion.", "The states at the Fermi level are averaged over about 0.1 eV.", "The formation energy is relative to bcc W, ferromagnetic fcc Co (lower in r²SCAN than its usual form) and ferromagnetic fcc Ni.", "Our list of phases has no other structure of this formula, so none was compared.", "r²SCAN puts the magnetic metals Cr, Fe and Co too low in energy beside many of their compounds, so one that has been made can seem unstable, most of all where that element is among its competing phases. In our tests, the formation energies of CoSb, Co₂P, Zr₂Co, HfCo₂, FeGe, FeSi and Cr₃Si lay about 0.1 to 0.2 eV per atom above measured ones, but those of Pt's alloys with Cr or Fe (CrPt₃, FePt, FePt₃ and Fe₃Pt) lay about as far below.", "r²SCAN can give a metal moments that are too large, or that the real one lacks, and can choose the wrong order."], "values": {"formation_energy_eV_per_atom": 0.104, "energy_above_hull_meV_per_atom": 126, "cohesive_energy_eV_per_atom": 5.41, "band_gap_eV": 0.0, "states_at_fermi_level_per_eV_per_atom": 0.67, "unenhanced_sommerfeld_coefficient_mJ_per_K2_per_mol_of_atoms": 1.59, "density_g_per_cm3": 12.81, "volume_Å3_per_atom": 11.68, "magnetic_order": "antiferromagnetic", "kind_of_order_is_decided_in_this_method": true, "net_moment_μB_per_formula_unit": 0.0, "formation_energy_with_spin_orbit_eV_per_atom": 0.11, "band_gap_with_spin_orbit_eV": 0.0, "states_at_fermi_level_with_spin_orbit_per_eV_per_atom": 0.7, "dimensions_of_bonding": 3, "is_polar": false, "nearest_neighbours_Å": {"Co–Ni": 2.53, "W–Co": 2.53}, "neighbours": {"W": "8 Co at 2.53 Å and 4 Ni at 2.59 Å [cuboctahedron]", "Co": "4 W at 2.53 Å, 4 Ni at 2.53 Å and 4 Co at 2.59 Å [cuboctahedron]", "Ni": "8 Co at 2.53 Å and 4 W at 2.59 Å [cuboctahedron]"}, "shortest_distances_of_other_pairs_Å": {"W–W": 3.66, "Ni–Ni": 3.66}, "lowest_mixture_of_other_formulas": [{"formula": "Co", "share_of_atoms": 0.5}, {"formula": "WNi3", "space_group": "Pmmn", "share_of_atoms": 0.333, "formation_energy_eV_per_atom": -0.068, "structure_is_by_analogy": true}, {"formula": "W", "share_of_atoms": 0.167}], "energy_above_that_mixture_meV_per_atom": 126}, "structure": {"cell": {"a": 3.66, "c": 6.975}, "sites": [["W", "2a", 0, 0, 0], ["Co", "4d", 0, 0.5, 0.25], ["Ni", "2b", 0, 0, 0.5]], "relaxed_in": "r²SCAN", "before_relaxation": {"source": "a calculated one from the Alexandria database", "space_group": "I4/mmm", "cell": {"a": 3.649, "c": 7.081}, "sites": [["W", "2a", 0, 0, 0], ["Co", "4d", 0, 0.5, 0.25], ["Ni", "2b", 0, 0, 0.5]]}}, "run_times": {"relaxation_and_ground_state": ["The learned potential PET-OMat, first guess at the structure, which DFT may not use (4 atoms): 9 s on 4 vCPUs (AMD EPYC).", "r²SCAN single point, 10 runs: from 5 s (4 atoms, 972 k-points, light settings) to 42 s (8 atoms, 512 k-points, spin-polarised, light settings) on 4 vCPUs (AMD EPYC), summing to 2.1 min.", "r²SCAN single point, 4 runs (8 atoms, spin-polarised): from 12 s (512 k-points, light settings) to 34 s (1,120 k-points) on 16 vCPUs (AMD EPYC), summing to 74 s.", "r²SCAN relaxation, 3 runs (4 atoms, 800 k-points, spin-polarised): from 13 s (5 steps) to 20 s (7 steps) on 4 vCPUs (AMD EPYC), summing to 52 s.", "r²SCAN relaxation, 4 runs (spin-polarised): from 15 s (4 atoms, 4,800 k-points, 4 steps) to 38 s (8 atoms, 400 k-points, 9 steps) on 16 vCPUs (AMD EPYC), summing to 94 s.", "r²SCAN single point with band energies (4 atoms, 4,500 k-points, bands at 392 k-points, spin-polarised): 22 s on 16 vCPUs (AMD EPYC).", "r²SCAN single point with density of states (4 atoms, 3,456 k-points, spin-polarised): 16 s on 16 vCPUs (AMD EPYC).", "r²SCAN+SOC single point with density of states (4 atoms, 3,456 k-points): 38 s on 16 vCPUs (AMD EPYC).", "Together these used 78 vCPU-minutes."]}}